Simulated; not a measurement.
{"formula": "Ba2UO2N2", "space_group": "I4/mmm", "property": "spin–orbit splittings at the band edges", "method": {"name": "r²SCAN with spin–orbit coupling", "program": "dft", "known_error": "In our tests on 11 semiconductors with no atom heavier than tellurium, r²SCAN's split-off energies were typically 5% under the measured ones (in Carrier and Wei, arXiv:cond-mat/0403409), while its gaps are usually too narrow, and its spin splittings have had only one test against measurement (Sakano et al., arXiv:1205.3005)."}, "notes": ["The bands, and so the gap, were made self-consistent with spin–orbit coupling, with no atom moved.", "The crystal has an inversion, which with time reversal keeps every level twofold, so no band's spins are split.", "Coordinates of k are in the reciprocal axes of the conventional cell.", "The remaining notes are on the crystal's structure and ground state.", "In our tests against measurement, r²SCAN bound U₂N₃ too strongly, by 0.12 to 0.15 eV per atom, though it had UN's formation energy right.", "The gap in r²SCAN is typically 20 to 30% too narrow, by our tests.", "With spin–orbit coupling a gap in r²SCAN is usually too narrow, so it needn't be nearer the real one than the gap without."], "values": {"r²SCAN_gap_without_the_coupling_eV": 1.15, "r²SCAN_gap_with_the_coupling_eV": 0.85, "valence_top_at": "zone-boundary point k = (0, 0, 1)", "conduction_bottom_at": "zone-boundary point k = (0.5, 0.5, 0)", "valence_spin_splitting_meV": 0, "valence_spin_splitting_coefficient_α_eV_Å": 0, "conduction_spin_splitting_meV": 0, "conduction_spin_splitting_coefficient_α_eV_Å": 0}, "structure": {"cell": {"a": 4.281, "c": 13.803}, "sites": [["Ba", "4e", 0, 0, 0.352], ["U", "2a", 0, 0, 0], ["O", "4e", 0, 0, 0.1587], ["N", "4c", 0, 0.5, 0]], "relaxed_in": "r²SCAN", "starting_structure": "a calculated one from the Alexandria database"}, "ground_state": {"method": "r²SCAN", "program": "dft", "energy_above_hull_meV_per_atom": 0, "magnetic_order": "none"}, "notes_on_the_results": {"notes": ["Without the coupling, neither edge is a threefold level that lies clear of the other bands, so no split-off energy is given."]}, "run_times": {"this_property": ["r²SCAN+SOC single point with band energies (7 atoms, 72 k-points, with a search for the band edges over many further k-points): 7 s on 16 vCPUs (Intel Xeon)."]}}